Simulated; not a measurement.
{"formula": "Zr5Rh4Zn", "space_group": "P4/mmm", "property": "Bader charges", "method": {"name": "r²SCAN, with Bader's analysis of the density", "program": "our DFT code", "known_error": "In our tests on over 100 crystals, our DFT code's and VASP's mean charges of an element differed by 0.01 e in the median, and by about 0.3 e at most, in perchlorates, where our DFT code's match a calculation with all the electrons."}, "notes": ["Sites are numbered by element in the order of the structure's list, and are given only where an element's atoms differ by 0.05 e or more.", "A Bader charge is not an oxidation state: in a salt it's usually smaller, and in an alloy it also counts how the atoms share the space.", "Our own script averages the atoms' charges, and gives any maximum of the density on a bond between two like atoms of a non-metal or metalloid to those atoms.", "Electrons between the atoms, as in an electride, count as an atom's unless the density has a maximum there."], "values": {"mean_charges_e": {"Zr": 1.49, "Rh": -1.6, "Zn": -1.03}, "charges_of_unlike_sites_e": {"Zr1": 1.58, "Zr2": 1.56, "Zr3": 1.37, "Rh1": -1.57, "Rh2": -1.63}, "mean_basin_volumes_Å3": {"Zr": 14.1, "Rh": 22.0, "Zn": 19.2}}, "structure": {"cell": {"a": 3.347, "c": 15.871}, "sites": [["Zr", "1a", 0, 0, 0], ["Zr", "2g", 0, 0, 0.1992], ["Zr", "2g", 0, 0, 0.397], ["Rh", "2h", 0.5, 0.5, 0.099], ["Rh", "2h", 0.5, 0.5, 0.2981], ["Zn", "1d", 0.5, 0.5, 0.5]], "relaxed_in": "r²SCAN", "starting_structure": "a calculated one from the Alexandria database"}, "ground_state": {"method": "r²SCAN", "program": "our DFT code", "energy_above_hull_meV_per_atom": 60, "magnetic_order": "none"}, "run_times": {"this_property": ["Our DFT code, r²SCAN single point with Bader charges (10 atoms, 484 k-points): 25 s on 4 vCPUs (AMD EPYC)."]}}